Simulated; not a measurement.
{"formula": "Sc4FeAg3", "space_group": "P4/mmm", "property": "Bader charges", "method": {"name": "r²SCAN, with Bader's analysis of the density", "program": "our DFT code", "known_error": "In our tests on over 100 crystals, our DFT code's and VASP's mean charges of an element differed by 0.01 e in the median, and by about 0.3 e at most, in perchlorates, where our DFT code's match a calculation with all the electrons."}, "notes": ["Sites are numbered by element in the order of the structure's list, and are given only where an element's atoms differ by 0.05 e or more.", "A Bader charge is not an oxidation state: in a salt it's usually smaller, and in an alloy it also counts how the atoms share the space.", "Our own script averages the atoms' charges, and gives any maximum of the density on a bond between two like atoms of a non-metal or metalloid to those atoms.", "Electrons between the atoms, as in an electride, count as an atom's unless the density has a maximum there.", "The remaining notes are on the crystal's structure and ground state.", "r²SCAN puts the magnetic metals Cr, Fe and Co too low in energy beside many of their compounds, so one that has been made can seem unstable, most of all where that element is among its competing phases.", "r²SCAN can give a metal moments that are too large, or that the real one lacks, and can choose the wrong order."], "structure": {"cell": {"a": 3.307, "c": 13.951}, "sites": [["Sc", "2g", 0, 0, 0.11], ["Sc", "2g", 0, 0, 0.3711], ["Fe", "1c", 0.5, 0.5, 0], ["Ag", "1d", 0.5, 0.5, 0.5], ["Ag", "2h", 0.5, 0.5, 0.2428]], "relaxed_in": "r²SCAN", "starting_structure": "a calculated one from the Alexandria database"}, "values": {"mean_charges_e": {"Sc": 1.48, "Fe": -1.53, "Ag": -1.46}, "charges_of_unlike_sites_e": {"Sc1": 1.42, "Sc2": 1.54, "Ag1": -1.52, "Ag2": -1.43}, "mean_basin_volumes_Å3": {"Sc": 12.0, "Fe": 23.4, "Ag": 27.0}}, "ground_state": {"method": "r²SCAN", "program": "our DFT code", "energy_above_hull_meV_per_atom": 50, "magnetic_order": "ferromagnetic"}, "run_times": {"this_property": ["Our DFT code, r²SCAN single point with Bader charges (8 atoms, 576 k-points, spin-polarised): 71 s on 4 vCPUs (AMD EPYC)."]}}